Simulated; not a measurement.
{"formula": "Mg2WCo5B2", "space_group": "P4/mbm", "property": "Bader charges", "method": {"name": "r²SCAN, with Bader's analysis of the density", "program": "our DFT code", "known_error": "In our tests on over 100 crystals, our DFT code's and VASP's mean charges of an element differed by 0.01 e in the median, and by about 0.3 e at most, in perchlorates, where our DFT code's match a calculation with all the electrons."}, "notes": ["Sites are numbered by element in the order of the structure's list, and are given only where an element's atoms differ by 0.05 e or more.", "A Bader charge is not an oxidation state: in a salt it's usually smaller, and in an alloy it also counts how the atoms share the space.", "Our own script averages the atoms' charges, and gives any maximum of the density on a bond between two like atoms of a non-metal or metalloid to those atoms.", "Electrons between the atoms, as in an electride, count as an atom's unless the density has a maximum there.", "The values leave out spin–orbit coupling.", "The remaining notes are on the crystal's structure and ground state.", "r²SCAN puts the magnetic metals Cr, Fe and Co too low in energy beside many of their compounds, so one that has been made can seem unstable, most of all where that element is among its competing phases.", "r²SCAN can give a metal moments that are too large, or that the real one lacks, and can choose the wrong order."], "caution": "The crystal's structure or ground state is in some doubt; see the notes after the results.", "values": {"mean_charges_e": {"Mg": 1.62, "W": 0.28, "Co": -0.5, "B": -0.51}, "charges_of_unlike_sites_e": {"Co1": -0.39, "Co2": -0.53}, "mean_basin_volumes_Å3": {"Mg": 5.1, "W": 15.8, "Co": 13.5, "B": 8.4}}, "structure": {"cell": {"a": 8.967, "c": 2.747}, "sites": [["Mg", "4g", 0.1786, 0.6786, 0], ["W", "2a", 0, 0, 0], ["Co", "2c", 0, 0.5, 0.5], ["Co", "8j", 0.0673, 0.2248, 0.5], ["B", "4g", 0.3824, 0.8824, 0]], "relaxed_in": "r²SCAN", "starting_structure": "a calculated one from the Alexandria database"}, "ground_state": {"method": "r²SCAN", "program": "our DFT code", "energy_above_hull_meV_per_atom": 110, "magnetic_order": "antiferromagnetic"}, "notes_on_the_results": {"notes": ["The remaining notes are on the crystal's structure and ground state.", "Against the structure on which the magnetic orders were first compared, the lowest one's relaxation strains the crystal by up to 2.5%."]}, "run_times": {"this_property": ["Our DFT code, r²SCAN single point with Bader charges (40 atoms, 192 k-points, spin-polarised): 7.3 min on 16 vCPUs (Intel Xeon)."]}}